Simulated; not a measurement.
{"formula": "MgFe(SeO4)2", "space_group": "I-4m2", "property": "magnetic ordering temperature, exchange couplings and magnons", "method": {"name": "r²SCAN+U (U = 2.5 eV on Fe) fit to collinear orders' energies, with a classical Monte Carlo", "program": "The DFT code and UppASD 6.0.2", "known_error": "On oxides and fluorides with a U it was mostly too low, and came within a quarter of the measured ordering temperature for 7 of 9 in our first test but only 1 of 11 in a second, where it gave 0.1 to 2 times the measured one, and it was far too high for a ferromagnetic iodide."}, "notes": ["These values belong to the calculated collinear order, which may well not be the real one, and another order would have others.", "The couplings are from the energies of collinear orders, with the relaxed crystal held. 6 runs were made, in cells of up to 24 atoms. The k-meshes have 32 to 36 points.", "They are fitted to E = −Σ J e·e over pairs of unit vectors, so a positive J favours parallel spins. There are 3 couplings, out to 6.8 Å, which take in those of longer bonds. They have as many terms as there are energies, so nothing tests the fit.", "The model leaves out anisotropy, which can hold a collinear order against a small gain.", "The Curie–Weiss temperature is much rougher than an ordering temperature, and can have the wrong sign where couplings compete.", "A coupling's neighbours are the number of such pairs that an atom of its first site has, on average.", "With the same couplings, quantum spins S would have mean-field and Curie–Weiss temperatures (S + 1)/S times as large as these classical ones.", "With a U the couplings and magnons may still be too strong. Classical spins order too low, which can hide that in the temperature.", "The remaining notes are on the crystal's structure and ground state.", "In our tests on oxides, the gap in r²SCAN with a U missed measured ones by 0.5 eV on average, and was about as often too wide as too narrow.", "r²SCAN+U can choose the wrong magnetic order, or give one to a crystal that really has none."], "caution": "Some of these results are doubtful; see the notes after them.", "values": {"neel_temperature_K": null, "mean_field_temperature_K": null, "curie_weiss_temperature_K": -25, "model_keeps_the_order": false, "magnon_bandwidth_meV": null, "mean_spins_with_what_they_induce_μB": {"Fe": 4.0}, "chief_couplings": [{"pair": "Fe–Fe", "distance_Å": 5.69, "neighbours": 8, "spins": "half opposed", "J_meV": -0.12}, {"pair": "Fe–Fe", "distance_Å": 6.03, "neighbours": 2, "spins": "parallel", "J_meV": -0.03}, {"pair": "Fe–Fe", "distance_Å": 6.82, "neighbours": 4, "spins": "opposed", "J_meV": -1.36}]}, "structure": {"cell": {"a": 6.816, "c": 6.03}, "sites": [["Mg", "2a", 0, 0, 0], ["Fe", "2c", 0, 0.5, 0.25], ["Se", "2b", 0, 0, 0.5], ["Se", "2d", 0, 0.5, 0.75], ["O", "8i", 0.1837, 0, 0.677], ["O", "8i", 0.3149, 0, 0.0749]], "relaxed_in": "r²SCAN+U (U = 2.5 eV on Fe)", "starting_structure": "a calculated one from the Alexandria database"}, "ground_state": {"method": "r²SCAN+U", "program": "dft", "energy_above_hull_meV_per_atom": 132, "magnetic_order": "antiferromagnetic"}, "notes_on_the_results": {"notes": ["All of one atom's couplings add up to: Fe +5.38 meV. In such a sum each counts as positive where it favours this order. In the model, parallel spins lie 5.9 meV per spin above this order, with the structure held.", "Cooled in UppASD, the model ends in a spiral or canted state, 0.07 meV per spin below this order. That gain is 2.4% of the cooled state's energy. In that state the Fe–Fe pairs at 5.69 Å that are opposed in this order have a mean cosine of 0.00, and the Fe–Fe pairs at 5.69 Å that are parallel in this order have a mean cosine of 0.00.", "In a classical Monte Carlo (UppASD) the cooled state orders at 11 K, against 21 K in mean field. Since that state isn't the collinear order that was calculated, neither of its temperatures is given as a value."]}, "run_times": {"this_property": ["r²SCAN+U single point, 6 runs (24 atoms, spin-polarised): from 26 s (36 k-points) to 43 s (32 k-points) on 4 vCPUs (AMD EPYC), summing to 3.3 min.", "UppASD, classical Heisenberg Monte Carlo temperature scan with the model's ground state (2 spins and 14 couplings per cell, supercells of some thousands of spins): 26 s on 16 vCPUs (AMD EPYC).", "Together these used 20 vCPU-minutes."]}}